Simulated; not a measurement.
{"formula": "RuS2", "space_group": "Pa-3", "property": "point defect", "of": {"defect": "O on S's site"}, "method": {"name": "HSE06 supercell at one k-point, with the atoms held where r²SCAN left them after a search in PBEsol, and corrected for its size", "program": "VASP 6.6.1, with our DFT code for the band gap and the permittivities, and pydefect 0.10.1 for the correction", "known_error": "This sort of defect wasn't checked systematically, but donors' levels deeper than 0.1 eV were 0.3 eV from measured ones on average, and anion vacancies' 0.5 eV."}, "notes": ["An electron that might trap itself beside it wasn't sought. Only the nearest neighbours are listed, so longer bonds may be left out."], "caution": "Some of these results are doubtful; see the notes after them.", "structure": {"cell": {"a": 5.632}, "sites": [["Ru", "4a", 0, 0, 0], ["S", "8c", 0.3879, 0.3879, 0.3879]], "relaxed_in": "r²SCAN", "starting_structure": "a measured one from the Crystallography Open Database"}, "values": {"host_band_gap_eV": 1.73, "stable_charges": [0], "transition_levels": []}, "ground_state": {"method": "r²SCAN", "program": "our DFT code", "energy_above_hull_meV_per_atom": 0, "magnetic_order": "none"}, "notes_on_the_results": {"notes": ["Charges from +2 to −2 were calculated, in a supercell of 48 atoms whose images lie 9.8 Å apart. There, at one mean-value k-point, away from Γ, VASP relaxed 16 defect structures with PBEsol, and then, with r²SCAN, the best at each charge that the defect held. A relaxation stops, often at its first step in the second functional, once it is predicted to gain under 4 meV more in the first or 8 meV in the second, and that gain is counted. One that runs out of steps may have up to 50 meV left. The size correction (after Kumagai and Oba) uses a static permittivity of 17.5.", "VASP then ran HSE06 on two of the defect's structures and on the perfect cell, with the atoms held. Those are the states that were stable in r²SCAN or might become so, and the hybrid hasn't tested any other charge. The valence-band top is the perfect cell's highest level, moved by r²SCAN's step from its k-point to the true top, and the gap of 1.7 eV is HSE06's by our DFT code.", "The defect is neutral at every Fermi level, with no level found in the gap. No positive state was found to be stable in the gap (though the crossing (+2/0) lies only 0.29 eV inside the valence band). No negative state was found to be stable in the gap.", "Counting from the valence-band top, the study from r²SCAN's energies, in the same gap, has (+2/0) at 0.20 eV.", "At a charge of 0, it has 1 S at 1.74 Å and 3 Ru at 2.39 to 2.45 Å, where S had 1 S at 2.19 Å and 3 Ru at 2.36 Å.", "At a charge of 0, HSE06 leaves a force of 0.8 eV/Å, net of any in the perfect cell, on an atom, so that state might gain up to some tenths of an eV by relaxing.", "The remaining notes are on the crystal's structure and ground state.", "An estimate puts this formula's other structure higher. It rests on a stored DFT result in ABINIT's r²SCAN, shifted by a fit to the scale of our DFT code's r²SCAN. Only the shift depends on a structure that a learned potential relaxed.", "At its size, the gap in r²SCAN is typically 20 to 40% too narrow, by our tests, and can be under half the real one."]}, "run_times": {"this_property": ["Our DFT code, r²SCAN single point (12 atoms, 54 k-points): 6 s on 4 vCPUs (AMD EPYC).", "Our DFT code, HSE06 single point with band energies (12 atoms, 5×5×5 k-mesh, bands at 3 k-points): 54 s on 16 vCPUs (AMD EPYC).", "Our DFT code, r²SCAN single point with band energies (12 atoms, 5×5×5 k-mesh, bands at 4 k-points): 6 s on 4 vCPUs (AMD EPYC).", "Our DFT code, r²SCAN DFPT Γ-point phonons, permittivity and Born charges with their ground state (12 atoms, 128 k-points, further k-points of its own for the field's response): 30 s on 16 vCPUs (AMD EPYC).", "pydefect, finite-size charge corrections, 19 runs: 2 to 3 s each on 4 vCPUs, summing to 46 s.", "Its runs, timed or not, include those on the perfect crystal, and the semilocal search for the defect's structures."]}}